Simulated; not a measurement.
{"formula": "BaPtAg2In4", "space_group": "R-3m", "property": "plasma frequency and Fermi velocity", "method": {"name": "r²SCAN", "program": "The DFT code and BoltzTraP2 26.3.1", "known_error": "In our tests on 28 metals, its plasma frequencies missed the measured ones by 13% in the median and were mostly too high, most of all in the magnets Fe and FeSn, at 1.7 and 2.6 times the measured."}, "notes": ["BoltzTraP2 interpolated the bands from 968 irreducible k-points. The sums over the Fermi surface are at 300 K, without spin–orbit coupling. The plasma frequency is Drude's, unscreened. All electrons are taken to have one mean free path λ, which isn't calculated. Correlations that make electrons heavier are left out."], "values": {"plasma_frequency_eV": 5.01, "rms_fermi_velocity_1e5_m_per_s": 7.9, "resistivity_times_mean_free_path_1e-16_ohm_m2": 16.5, "lowest_plasma_frequency_eV": 1.99, "highest_plasma_frequency_eV": 5.98, "resistivity_times_mean_free_path_along_best_axis_1e-16_ohm_m2": 12.0, "resistivity_times_mean_free_path_along_worst_axis_1e-16_ohm_m2": 66.7}, "structure": {"cell": {"a": 4.679, "c": 31.221}, "sites": [["Ba", "3a", 0, 0, 0], ["Pt", "3b", 0, 0, 0.5], ["Ag", "6c", 0, 0, 0.2383], ["In", "6c", 0, 0, 0.136], ["In", "6c", 0, 0, 0.4082]], "relaxed_in": "r²SCAN", "starting_structure": "a calculated one from the Alexandria database"}, "ground_state": {"method": "r²SCAN", "program": "dft", "energy_above_hull_meV_per_atom": 118, "magnetic_order": "none"}, "notes_on_the_results": {"notes": ["The plasma frequency is 5.98 eV in the ab plane and 1.99 along c, with a root mean square of 5.01. On their own k-mesh, these sums have 0.38 states per eV and atom at the Fermi level.", "The resistivity times λ is 12.0 × 10⁻¹⁶ Ω m² in the ab plane and 66.7 along c, with a harmonic mean of 16.5."]}, "run_times": {"this_property": ["r²SCAN single point with band energies (8 atoms, 338 k-points, bands at 49 k-points): 20 s on 4 vCPUs (Intel Xeon).", "r²SCAN single point with band energies, 6 runs (8 atoms, 338 k-points): from 11 s to 30 s (both of those: bands at 320 k-points) on 16 vCPUs, summing to 2.2 min.", "BoltzTraP2, band interpolation and Boltzmann transport, 4 runs (8 atoms, 6 bands): from 8 s (306 irreducible k-points) to 10 s (968 irreducible k-points) on 4 vCPUs (AMD EPYC), summing to 36 s.", "Together these used 39 vCPU-minutes."]}}